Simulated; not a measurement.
{"formula": "Cu2ZnHfS4", "space_group": "I-42m", "property": "orbital make-up of the electronic states", "method": {"name": "r²SCAN, with Löwdin's projections of the states", "program": "our DFT code", "known_error": "In our tests on 61 crystals, our DFT code and VASP agreed within 0.05 eV on a centre and 1 point on a share nine times in ten, but another choice of orbitals often changes a share by 10 to 60% of itself, and typically moves a centre by 0.1 eV, or by 0.3 for an early metal's d and 0.7 for a metal's p."}, "notes": ["Our DFT code projects the states on free atoms' orbitals, made orthogonal by Löwdin's method, and our own script averages over energy, so counts and shares are approximate.", "A shell's centre is the mean energy of the middle 80% of its filled states, over all its element's atoms, and its marks are the means around their 10% and 90% points. Its count includes its share of the bonds, so a formally empty shell has one too.", "In our tests against measurement (in arXiv:1505.05245 and arXiv:2007.11150), r²SCAN put the d states of Zn and Cd 1.6 to 3.2 eV too high.", "The shares of the highest filled and the lowest empty state are means over any states that are degenerate with them. Those within 0.3 eV can differ, since a flatter band nearby can outweigh that state.", "The rest of the states lies in shells that aren't named, such as most elements' outer s, or in no orbital, as between the atoms. Most metals' empty p shells aren't projected on, so their neighbours' counts and shares take in part of that weight.", "These states are calculated without spin–orbit coupling, which would split Hf 5d.", "The remaining notes are on the crystal's structure and ground state.", "r²SCAN puts Cu's and Ag's filled d levels too high, so such a compound's gap is typically 0.6 to 1.1 eV too narrow, and can close."], "structure": {"cell": {"a": 5.451, "c": 10.617}, "sites": [["Cu", "4d", 0, 0.5, 0.25], ["Zn", "2a", 0, 0, 0], ["Hf", "2b", 0, 0, 0.5], ["S", "8i", 0.2445, 0.2445, 0.1306]], "relaxed_in": "r²SCAN", "starting_structure": "a calculated one from the Alexandria database"}, "values": {"filled_shells": {"Cu 3d": {"electrons_per_atom": 9.7, "centre_eV": -1.55, "lower_mark_eV": -3.6, "upper_mark_eV": -0.5}, "Zn 3d": {"electrons_per_atom": 10.0, "centre_eV": -7.08, "lower_mark_eV": -7.2, "upper_mark_eV": -6.3}, "Hf 5d": {"electrons_per_atom": 2.6, "centre_eV": null, "lower_mark_eV": null, "upper_mark_eV": -0.6}, "S 3p": {"electrons_per_atom": 4.9, "centre_eV": -3.68, "lower_mark_eV": -5.5, "upper_mark_eV": -1.0}}, "shares_within_0.3_eV_of_the_valence_band_top_percent": {"Cu 3d": 56, "S 3p": 36, "Hf 5d": 4, "the rest": 4}, "shares_within_0.3_eV_of_the_conduction_band_bottom_percent": {"Hf 5d": 65, "Cu 3d": 3, "S 3p": 3, "the rest": 29}, "shares_of_the_highest_filled_state_percent": {"Cu 3d": 56, "S 3p": 41, "the rest": 3}, "shares_of_the_lowest_empty_state_percent": {"Hf 5d": 61, "Cu 3d": 7, "S 3p": 1, "the rest": 32}}, "ground_state": {"method": "r²SCAN", "program": "our DFT code", "energy_above_hull_meV_per_atom": 69, "magnetic_order": "none"}, "notes_on_the_results": {"notes": ["Part of Hf 5d lies far down, among the s bands, which pull its lower mark down to −10.8 eV, and can pull its centre too, which comes out at −3.67 eV, so neither is given as a value.", "Energies are from the valence-band top, and states are counted down to −12 eV, or −17 for Zn 3d, Hf 5d and S 3p. A shell may have gaps between its marks, so its centre is a mean and needn't be a level. Weight in a distant band can pull a mark far out, and the centre too."]}, "run_times": {"this_property": ["Our DFT code, r²SCAN single point with density of states (8 atoms, 5×5×5 k-mesh, 12×12×12 k-mesh for the density of states): 17 s on 16 vCPUs (AMD EPYC)."]}}